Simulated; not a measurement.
{"formula": "InGaAlSb3", "space_group": "Imm2", "property": "band gap", "method": {"name": "HSE06, without phonons or spin–orbit coupling, but for the values that name the coupling", "program": "dft"}, "notes": ["The change that spin–orbit coupling makes to the gap is from HSE06 made self-consistent with it.", "In our tests on 16 gaps under 4 eV, HSE06 with the coupling was 0.2 eV narrower than measured on average, and it can be 1 eV narrower in an ionic crystal."], "structure": {"cell": {"a": 4.417, "b": 4.425, "c": 18.831}, "sites": [["In", "2a", 0, 0, 0], ["Ga", "2a", 0, 0, 0.3306], ["Al", "2a", 0, 0, 0.6705], ["Sb", "2b", 0, 0.5, 0.2509], ["Sb", "2b", 0, 0.5, 0.5911], ["Sb", "2b", 0, 0.5, 0.9095]], "relaxed_in": "r²SCAN+rVV10", "starting_structure": "a calculated one from the Materials Project"}, "values": {"band_gap_eV": 0.95, "gap_type": "direct", "valence_top_at": "Γ", "conduction_bottom_at": "Γ", "least_direct_gap_eV": 0.95, "band_gap_with_spin_orbit_eV": 0.71, "least_direct_gap_with_spin_orbit_eV": 0.71}, "ground_state": {"method": "r²SCAN+rVV10", "program": "dft", "energy_above_hull_meV_per_atom": 13, "band_gap_eV": 0.63, "band_gap_with_spin_orbit_eV": 0.43, "magnetic_order": "none"}, "notes_on_the_results": {"on_the_method": {"known_error": "In our tests on 27 semiconductors to which it gave under 1 eV, HSE06 missed the measured gap by 0.2 eV on average."}}, "run_times": {"this_property": ["HSE06 single point with band energies (6 atoms, 72 k-points, bands at 2 k-points): 66 s on 16 vCPUs (Intel Xeon).", "HSE06 single point (6 atoms, 25 k-points): 10 s on 16 vCPUs (AMD EPYC).", "HSE06+SOC single point (6 atoms, 25 k-points): 73 s on 16 vCPUs (AMD EPYC).", "Together these used 40 vCPU-minutes."]}}